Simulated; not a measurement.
{"title": "Diffusion of C through Mo₃Al, as an interstitial", "series": ["C in intermetallic compounds, between the sites", "Light impurities in Mo₃Al, between the sites"], "method": "Plane-wave PAW DFT in VASP 6.6.1, in a neutral periodic cell of the ideal crystal, of fixed size, with no spin–orbit coupling. The supercells have no spin, though PBEsol tested the guest's main structures for a moment. The learned potentials PET-MAD-S 1.6 and PET-OMat-S 1.0 proposed structures and shaped the optimiser's steps, and give none of the values. r²SCAN relaxed them with quicker settings: a coarse 2×2×2 k-mesh, a smearing of 0.2 eV, a cutoff of 400 eV, and softer PAW datasets, some with fewer semicore shells. Those also gave the guest's force constants, by central differences with the host held still. Its final energies are single points at 500 eV, with the recommended or harder datasets, on a 4×4×4 mesh in the coarse mesh's density (Harris's energy), extrapolated from a smearing of 0.1 eV to none. For those each structure was given any symmetry that it had within 0.1 Å, and stretched to those datasets' lattice, which was relaxed at 800 eV. r²SCAN+rVV10, PBEsol and RPBE gave single points at those structures on the coarse mesh, stretched to each one's own lattice (for r²SCAN+rVV10 only to first order, by the pressure), and take r²SCAN's correction for the mesh and its force constants. Each relaxed its own gases and elements.", "search": "Between them the potentials found 9 forms and tried 71 paths. r²SCAN's runs on those that could matter numbered 11 for single points, 1 for relaxations and 4 for searches for saddles. Each new saddle that converged was followed down to its ends. Twenty random cases were searched again, harder and from another seed but with the same potentials. They gave no path that was over 0.02 eV (1%) lower. The guest may push out a host atom that stays near, but the crystal has no other defect. In a real film, grain boundaries are often much faster than the lattice.", "definitions": "A migration barrier is the highest saddle of the lowest path found on which the guest can travel without end in those directions, over its lowest form. Directions are on the conventional cell's three axes. The diffusivity is a lone interstitial's, from harmonic transition-state theory for each hop found, summed over the crystal's network of them. It counts only the guest's own vibrations, and leaves out the host's, tunnelling, recrossing, expansion, melting and changes of phase. The theory fails where a barrier is under a few kT, and an error of 0.1 eV is 0.75 decades at 400 °C. The activation energy and D₀ are those of the tangent to ln D against 1/kT. The permeability is the interstitials' steady flux times a film's thickness, with 1 bar of each named gas on one side and no guest on the other. It assumes a dilute solution, surfaces in equilibrium with the gases, and that no compound of the guest forms, so under a reactive gas it's only a coefficient, to be scaled down to the guest's real activity. A relaxation volume is the defect's swelling of the crystal at a fixed shape: the rise in the cell's pressure times its volume, over the bulk modulus for an even scaling of the perfect crystal. A free crystal's can differ much where the crystal is anisotropic or its atoms shift under pressure, and a small one even in sign. The strain energy is roughly what the even swelling would release, and hasn't been taken off.", "known_errors": "The main method was set against measurements of B, C, N or O in compounds: 1 of its activation energies was off by 8% (0.17 eV too high). That had too few cases for a verdict. Any other quantity here is unchecked. In tests, a still finer mesh moved barriers by up to 0.04 eV (3%) in eight cases, harder datasets at 600 eV by up to 0.01 eV (1%) in six, and a self-consistent density by as much in five. The fine mesh's own correction can be 0.2 eV (about 10%), so the path that the coarse one chose may not be quite the lowest. The cell's size wasn't tested. Relaxation volumes come from the coarse mesh, and were up to 12% off for five interstitials, and probably about 20% for copper's vacancy, though one doubtful test gave 50%. A hop that seemed to lie well under the highest had only one single point, which can miss its top.", "host": {"name": "Mo₃Al", "structure": "Cr₃Si type (A15)", "space_group": "Pm-3n (223)", "r²SCAN lattice constants, Å": [4.952, 4.952, 4.952], "r²SCAN bulk modulus, under a uniform stretch with no relaxation, GPa": 235, "supercell": "128 sites, about 14 Å or more from their images", "formation energy, eV per atom": {"r²SCAN": -0.26, "r²SCAN+rVV10": -0.25, "PBEsol": -0.24, "RPBE": -0.24}, "r²SCAN mean Bader charges, e": {"Mo": -0.4, "Al": 1.19}}, "traps": "In r²SCAN, the Al vacancy binds this guest by 1.94 eV. In r²SCAN, the Mo vacancy binds this guest by 1.76 eV. Such traps lower the effective diffusivity, but not the steady permeation by interstitials.", "values": {"migration barrier in all three dimensions, eV": {"static": {"r²SCAN": 0.63, "r²SCAN+rVV10": 0.64, "PBEsol": 0.61, "RPBE": 0.6}, "with zero-point energies": {"r²SCAN": 0.6, "r²SCAN+rVV10": 0.6, "PBEsol": 0.58, "RPBE": 0.57}}, "agreement": "r²SCAN, r²SCAN+rVV10, PBEsol and RPBE put the lowest static barrier from 0.60 to 0.64 eV, a spread of 6% of r²SCAN's value.", "diffusivity": {"log₁₀ D, with D in m²/s": {"100 °C": {"r²SCAN": -15.3, "r²SCAN+rVV10": -15.3, "PBEsol": -15.0, "RPBE": -14.9}, "400 °C": {"r²SCAN": -11.6, "r²SCAN+rVV10": -11.6, "PBEsol": -11.4, "RPBE": -11.3}, "800 °C": {"r²SCAN": -9.8, "r²SCAN+rVV10": -9.8, "PBEsol": -9.7, "RPBE": -9.6}}, "activation energy at 400 °C, eV": {"r²SCAN": 0.63, "r²SCAN+rVV10": 0.63, "PBEsol": 0.61, "RPBE": 0.6}, "log₁₀ D₀ at 400 °C, with D₀ in m²/s": {"r²SCAN": -6.8, "r²SCAN+rVV10": -6.8, "PBEsol": -6.9, "RPBE": -6.9}}, "log₁₀ of the permeability, in atoms m⁻¹ s⁻¹": {"under CH₄ and H₂": {"100 °C": {"r²SCAN": -28.1, "r²SCAN+rVV10": -27.0, "PBEsol": -27.0, "RPBE": -26.7}, "400 °C": {"r²SCAN": -3.1, "r²SCAN+rVV10": -2.5, "PBEsol": -2.6, "RPBE": -2.4}, "800 °C": {"r²SCAN": 8.7, "r²SCAN+rVV10": 9.1, "PBEsol": 9.0, "RPBE": 9.2}}}}, "the lowest form, in r²SCAN": {"form": "The guest lies 1.52 Å from the nearest site, which is one of Mo.", "guest's nearest atoms' distances, Å": {"Mo": [1.88, 1.88, 2.33, 2.33], "Al": [2.27, 2.27]}, "guest's Bader charge, e": -1.7, "guest's Bader volume, Å³": 10.6, "quanta of the guest's vibrations, meV": [38, 41, 125], "relaxation volume, Å³": 9.7, "strain energy of the fixed cell, eV": 0.04, "atoms around the guest (x y z from it, Å)": "Mo 1.54 -0.70 0.83; Mo -1.54 0.83 -0.70; Al -1.22 -1.78 0.69; Al 1.22 0.69 -1.78; Mo -1.19 0.69 1.88; Mo 1.19 1.88 0.69; Mo 0.00 -1.74 -1.74; Mo 1.29 -3.12 0.70; Mo -1.29 0.70 -3.12; Al -1.26 3.19 0.66; Al 1.26 0.66 3.19"}, "the highest saddle for travel in all three dimensions, in r²SCAN": {"on a hop in which": "the guest moves 1.39 Å", "form": "The guest lies 1.56 Å from the nearest site, which is one of Mo.", "guest's nearest atoms' distances, Å": {"Mo": [1.91, 2.0, 2.0], "Al": [2.15, 2.15]}, "guest's Bader charge, e": -1.76, "guest's Bader volume, Å³": 11.1, "quanta of the guest's vibrations across the path, meV": [41, 93], "relaxation volume, Å³": 9.4, "strain energy of the fixed cell, eV": 0.03, "atoms around the guest (x y z from it, Å)": "Mo 1.35 0.00 1.35; Mo -0.20 -1.31 -1.50; Mo -1.50 1.31 -0.20; Al -1.37 -1.24 1.11; Al 1.11 1.24 -1.37; Mo 1.15 -2.50 1.12; Mo 1.12 2.50 1.15; Mo -1.36 1.25 2.35; Mo 2.35 -1.25 -1.36; Mo -2.66 -1.26 -1.43; Mo -1.43 1.26 -2.66"}, "path": {"about": "These hops can be repeated without end, with any steps between forms that differ by under 0.35 Å, which are taken to have no barrier and aren't listed. Energies here are r²SCAN's with the quicker settings, which can be 0.1 eV or more off, over form A, which is the lowest. A form with no energy wasn't fully relaxed in DFT, and its shape may be a learned potential's.", "forms": {"A": {"energy, eV": 0.0, "form": "The guest lies 1.52 Å from the nearest site, which is one of Mo.", "guest's nearest atoms' distances, Å": {"Mo": [1.88, 1.88, 2.33, 2.33], "Al": [2.27, 2.27]}}}, "hops": [{"from": "A", "to": "A", "in which": "the guest moves 1.34 Å", "top, eV": 0.34}, {"from": "A", "to": "A", "in which": "the guest moves 1.39 Å", "top, eV": 0.63}]}, "run_times": ["a perfect crystal, relaxed in r²SCAN in VASP, 5 runs (1 to 8 atoms): 50 to 393 s each on 32 vCPUs (AMD EPYC, Intel Xeon).", "a perfect crystal, relaxed in PBEsol in VASP, 4 runs (1 to 8 atoms): 27 to 182 s each on 32 vCPUs (AMD EPYC).", "a perfect crystal, relaxed in RPBE in VASP, 4 runs (1 to 8 atoms): 27 to 259 s each on 32 vCPUs (AMD EPYC, Intel Xeon).", "a perfect crystal, relaxed in r²SCAN+rVV10 in VASP, 4 runs (1 to 8 atoms): 50 to 359 s each on 32 vCPUs (AMD EPYC, Intel Xeon).", "a reference gas, relaxed in r²SCAN in VASP, with its vibrations, 2 runs (2 to 5 atoms): 197 to 443 s each on 16 vCPUs (AMD EPYC).", "a reference gas, relaxed in PBEsol in VASP, with its vibrations, 2 runs (2 to 5 atoms): 195 to 223 s each on 16 vCPUs (AMD EPYC).", "a reference gas, relaxed in RPBE in VASP, with its vibrations, 2 runs (2 to 5 atoms): 90 to 269 s each on 16 vCPUs (AMD EPYC, Intel Xeon).", "a reference gas, relaxed in r²SCAN+rVV10 in VASP, with its vibrations, 2 runs (2 to 5 atoms): 550 to 2,214 s each on 16 vCPUs (AMD EPYC).", "single points in r²SCAN and r²SCAN+rVV10 in VASP, with Bader charges by critic2, and r²SCAN's levels on the fine mesh, 4 runs (128 to 129 atoms): 4,855 to 9,627 s each on 32 vCPUs (AMD EPYC, Intel Xeon).", "a PBEsol single point in VASP, on the coarse mesh, 4 runs (128 to 129 atoms): 1,460 to 2,423 s each on 16 vCPUs (AMD EPYC, Intel Xeon).", "a RPBE single point in VASP, on the coarse mesh, 4 runs (128 to 129 atoms): 1,434 to 2,357 s each on 16 vCPUs (Intel Xeon).", "a search for forms and paths with the learned potential PET-MAD-S 1.6, which only proposes structures (129 atoms): 1,359 s on 8 vCPUs (AMD EPYC).", "a search for forms and paths with the learned potential PET-OMat-S 1.0, which only proposes structures (129 atoms): 1,771 s on 8 vCPUs (AMD EPYC).", "the choice of the next runs, with any further paths from the learned potential PET-MAD-S 1.6, 6 runs: 2 to 5 s each on 4 vCPUs (AMD EPYC, Intel Xeon).", "a r²SCAN single point in VASP, to screen a proposed structure, 11 runs (129 atoms): 1,223 to 6,455 s each on 16 vCPUs (AMD EPYC, Intel Xeon).", "a r²SCAN relaxation in VASP, with the guest's force constants (129 atoms): 3,903 s on 32 vCPUs (AMD EPYC).", "a r²SCAN search for a saddle in VASP, with the guest's force constants and a descent to its ends, 4 runs (129 atoms): 6,317 to 16,877 s each on 32 vCPUs (AMD EPYC, Intel Xeon).", "PBEsol single points in VASP, with and without spin, 2 runs (129 atoms): 4,055 to 11,068 s each on 16 vCPUs (AMD EPYC)."]}